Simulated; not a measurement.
{"formula": "NiTe6O13", "space_group": "R-3", "property": "orbital make-up of the electronic states", "method": {"name": "r²SCAN+U (U = 2.4 eV on Ni), with Löwdin's projections of the states", "program": "our DFT code", "known_error": "In our tests on eleven compounds of Cr to Ni, VASP's U, which acts on other orbitals than our DFT code's, gave the d states 1 to 9 points more of the valence edge, in one made the lowest empty state another band's, and moved the d states' centre up by up to 0.4 eV and the anion's p down by up to 0.6 in the five where those were compared, while another choice of orbitals often changes a share by 10 to 60% of itself."}, "notes": ["Our DFT code projects the states on free atoms' orbitals, made orthogonal by Löwdin's method, and our own script averages over energy, so counts and shares are approximate.", "A shell's centre is the mean energy of the middle 80% of its filled states, over all its element's atoms, and its marks are the means around their 10% and 90% points. Its count includes its share of the bonds, so a formally empty shell has one too.", "What a shell has below the lowest energy that is counted, as in the 2s bands of N, O and F, is left out, so its count can be short.", "Energies are from the valence-band top, and states are counted down to −12 eV, or −17 for Te 5s. A shell may have gaps between its marks, so its centre is a mean and needn't be a level. Weight in a distant band can pull a mark far out, and the centre too.", "The U lowers the filled states of the shell that it acts on and raises the empty ones, so these figures depend on its size.", "The shares of the highest filled and the lowest empty state are means over any states that are degenerate with them. Those within 0.3 eV can differ, since a flatter band nearby can outweigh that state.", "The rest of the states lies in shells that aren't named, such as most elements' outer s, or in no orbital, as between the atoms. Most metals' empty p shells aren't projected on, so their neighbours' counts and shares take in part of that weight.", "These states are calculated without spin–orbit coupling, which would split Te 5p.", "The remaining notes are on the crystal's structure and ground state.", "In our tests on oxides of divalent Mn or Ni, the gap in r²SCAN with a U was mostly too narrow, by up to 1.8 eV.", "r²SCAN+U can choose the wrong magnetic order, or give one to a crystal that really has none."], "structure": {"cell": {"a": 10.181, "c": 19.047}, "sites": [["Ni", "6c", 0, 0, 0.243], ["Te", "18f", 0.0637, 0.2331, 0.9089], ["Te", "18f", 0.0829, 0.238, 0.4047], ["O", "6c", 0, 0, 0.4127], ["O", "18f", 0.0028, 0.2528, 0.5523], ["O", "18f", 0.0551, 0.1936, 0.8127], ["O", "18f", 0.0554, 0.1833, 0.0698], ["O", "18f", 0.0932, 0.8894, 0.3066]], "relaxed_in": "r²SCAN+U (U = 2.4 eV on Ni)", "starting_structure": "a measured one from the Crystallography Open Database"}, "values": {"filled_shells": {"Ni 3d": {"electrons_per_atom": 8.2, "centre_eV": -2.65, "lower_mark_eV": -5.1, "upper_mark_eV": -0.9}, "Te 5s": {"electrons_per_atom": 1.4, "centre_eV": -8.27, "lower_mark_eV": -11.4, "upper_mark_eV": -0.8}, "Te 5p": {"electrons_per_atom": 1.9, "centre_eV": -4.49, "lower_mark_eV": -6.9, "upper_mark_eV": -1.0}, "O 2p": {"electrons_per_atom": 5.0, "centre_eV": -2.99, "lower_mark_eV": -6.8, "upper_mark_eV": -0.8}}, "shares_within_0.3_eV_of_the_valence_band_top_percent": {"O 2p": 63, "Te 5p": 15, "Te 5s": 14, "Ni 3d": 4, "the rest": 3}, "shares_within_0.3_eV_of_the_conduction_band_bottom_percent": {"Te 5p": 58, "O 2p": 13, "Ni 3d": 12, "Te 5s": 1, "the rest": 16}, "shares_of_the_highest_filled_state_percent": {"O 2p": 63, "Te 5s": 15, "Te 5p": 14, "Ni 3d": 4, "the rest": 3}, "shares_of_the_lowest_empty_state_percent": {"Te 5p": 63, "O 2p": 12, "Ni 3d": 7, "Te 5s": 1, "the rest": 17}}, "ground_state": {"method": "r²SCAN+U", "program": "our DFT code", "energy_above_hull_meV_per_atom": 7, "magnetic_order": "antiferromagnetic"}, "run_times": {"this_property": ["Our DFT code, r²SCAN+U single point with density of states (40 atoms, 3×3×3 k-mesh, 7×7×7 k-mesh for the density of states, spin-polarised): 5.1 min on 16 vCPUs (AMD EPYC)."]}}